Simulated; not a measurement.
{"formula": "CuAlSnS4", "space_group": "Imma", "property": "lattice thermal conductivity", "of": {"temperature_K": 600}, "method": {"name": "the phonons' Boltzmann equation with three-phonon, four-phonon and isotope scattering, and wave-like tunnelling between branches, on forces from r²SCAN", "program": "The DFT code, phono3py 4.13 and FourPhonon 1.3, with our own scripts for the force constants", "known_error": "In our test of r²SCAN near 300 K on 7 crystals with such strongly damped phonons, it was typically a factor of 1.4 from the measured value, and mostly too low."}, "notes": ["The crystal is taken as perfectly ordered, and any mixing of its elements on one kind of site, as in a solid solution, would usually lower the conductivity, and greatly if their masses differ widely.", "The conductivity is a mean over directions, for the perfect lattice as it is at 0 K, whether or not that survives to this temperature.", "The force constants were fitted to the forces in 100 randomly displaced supercells, with Born charges found by perturbation theory with r²SCAN.", "The strongest bonds set the cubic forces' share, which says little of a loosely held atom.", "The carriers' medians are weighted by the heat that each mode carries, and that of the free path needn't be the product of the other two. These medians follow whichever modes still carry the heat, so more scattering can raise them.", "Branches are counted from the lowest at each wavevector.", "The phonons' mesh has 630 wavevectors, and a listed mode's share of the heat is that of all its equivalent wavevectors together. The modes nearest Γ also stand for the longer waves that the mesh misses, so their shares, and those of the lowest frequencies, depend on the mesh.", "Tunnelling between branches is in the conductivity, and is left out of the shares of the heat and of the medians.", "An element's sites are numbered in the order in which the structure lists them.", "Wavevectors q are in the reciprocal axes of the conventional cell.", "The values leave out spin–orbit coupling.", "The remaining notes are on the crystal's structure and ground state.", "r²SCAN puts Cu's and Ag's filled d levels too high, so such a compound's gap is typically 0.6 to 1.1 eV too narrow, and can close."], "caution": "Some of these results are doubtful; see the notes after them.", "structure": {"cell": {"a": 7.151, "b": 7.288, "c": 10.189}, "sites": [["Cu", "4e", 0, 0.25, 0.6333], ["Al", "4c", 0.25, 0.25, 0.25], ["Sn", "4a", 0, 0, 0], ["S", "8h", 0, 0.0212, 0.2492], ["S", "8i", 0.2493, 0.25, 0.4903]], "relaxed_in": "r²SCAN", "starting_structure": "a calculated one from the Materials Project"}, "values": {"conductivity_W_per_m_K": 3.0, "conductivity_by_axis_W_per_m_K": {"a": 3.1, "b": 3.1, "c": 2.8}, "isotopically_pure_conductivity_W_per_m_K": 3.0, "conductivity_in_100_nm_grains_W_per_m_K": 2.0, "conductivity_by_axis_within_one_100_nm_grain_W_per_m_K": {"a": 2.1, "b": 2.0, "c": 1.8}, "frequency_below_which_heat_is_carried_in_100_nm_grains_cm-1": {"50%": 56, "90%": 194}, "percent_of_heat_by_the_lowest_three_branches_in_100_nm_grains": 77, "lattice_thermal_diffusivity_mm2_per_s": 1.4, "isochoric_heat_capacity_MJ_per_m3_K": 2.12, "heat_carriers": {"median_free_path_nm": 50, "median_speed_km_per_s": 3.1, "median_lifetime_ps": 14, "percent_of_heat_capacity_that_carries_half_the_heat": 0.35}, "frequency_below_which_heat_is_carried_cm-1": {"50%": 45, "90%": 137}, "percent_of_heat_by_frequency_cm-1": {"0 to 25": 16, "25 to 50": 40, "50 to 75": 27, "75 to 100": 4, "100 to 125": 1, "125 to 150": 3, "150 to 175": 2, "175 to 200": 0, "200 to 225": 1, "225 to 250": 2, "over 250": 4}, "percent_of_heat_by_branch": {"1": 25, "2": 40, "3": 20, "4": 1, "5": 1, "6": 0, "7 to 42": 12}, "modes_that_carry_the_most_heat": [{"branch": 2, "at": "q = (0, 1/7, 0)", "equivalent_wavevectors": 2, "frequency_cm-1": 25, "speed_km_per_s": 3.7, "lifetime_ps": 80, "percent_of_heat": 4.0}, {"branch": 2, "at": "q = (0, 0, 1/5)", "equivalent_wavevectors": 2, "frequency_cm-1": 24, "speed_km_per_s": 3.5, "lifetime_ps": 83, "percent_of_heat": 3.8}, {"branch": 2, "at": "q = (1/9, 1/7, 1/5)", "equivalent_wavevectors": 8, "frequency_cm-1": 38, "speed_km_per_s": 3.5, "lifetime_ps": 26, "percent_of_heat": 3.2}, {"branch": 3, "at": "q = (0, 1/7, 0)", "equivalent_wavevectors": 2, "frequency_cm-1": 40, "speed_km_per_s": 6.0, "lifetime_ps": 23, "percent_of_heat": 3.1}, {"branch": 2, "at": "q = (1/9, 1/7, 0)", "equivalent_wavevectors": 4, "frequency_cm-1": 31, "speed_km_per_s": 3.5, "lifetime_ps": 43, "percent_of_heat": 3.0}, {"branch": 1, "at": "q = (1/9, 1/7, 0)", "equivalent_wavevectors": 4, "frequency_cm-1": 30, "speed_km_per_s": 3.6, "lifetime_ps": 37, "percent_of_heat": 2.7}, {"branch": 2, "at": "q = (1/9, 0, 0)", "equivalent_wavevectors": 2, "frequency_cm-1": 20, "speed_km_per_s": 3.7, "lifetime_ps": 73, "percent_of_heat": 2.7}, {"branch": 3, "at": "q = (1/9, 0, 1/5)", "equivalent_wavevectors": 4, "frequency_cm-1": 50, "speed_km_per_s": 5.7, "lifetime_ps": 14, "percent_of_heat": 2.7}], "heat_capacity_weighted_anharmonic_linewidth_percent_of_frequency": 5.4, "cubic_forces_at_classical_thermal_displacements_percent_of_harmonic": 24, "four_phonon_percent_of_heat_carrying_phonons_scattering": 13, "tunnelling_percent_of_conductivity": 11}, "ground_state": {"method": "r²SCAN", "program": "dft", "energy_above_hull_meV_per_atom": 0, "magnetic_order": "none"}, "notes_on_the_results": {"notes": ["The conductivity would be 13% higher without four-phonon scattering, and unchanged in the relaxation-time approximation.", "Our own correction for the longest sound waves, which phono3py's mesh samples poorly, gives 16% of the conductivity.", "The grains' walls are taken to scatter every phonon. The conductivity in grains includes 0.33 W/(m K) of tunnelling, which was calculated again with the walls' scattering added to the modes' widths. The values by axis within one grain include tunnelling.", "Tunnelling isn't calculated again for the mean values without four-phonon scattering and with one isotope of each element, but is held at 0.33 W/(m K).", "By the fitted force constants, the lowest optical mode at Γ is 77 cm⁻¹, moving the atoms mostly along a, with 82% of its kinetic energy on Sn and 15% on S (13% on S2); and the lowest mode of the waves that double the cell, at q = (1/2, 0, 1/2), is 56 cm⁻¹, moving the atoms mostly along b, with 63% of its kinetic energy on Sn, 23% on S (17% on S2) and 12% on Cu. A mode can be low because its atoms are heavy, so these shares needn't show which atom is held most loosely.", "At 600 K its phonons are strongly damped. Heat then also shifts their frequencies, which is left out, and can change the value by a third or more.", "A separate calculation of its harmonic spectrum, by frozen waves, found no imaginary mode at its own wavevectors."]}, "run_times": {"this_property": ["Drawing of randomly displaced supercells: 2 s on 4 vCPUs (AMD EPYC).", "r²SCAN single point, 104 runs: from 8 s (42 atoms, 9 k-points) to 34 s (70 atoms, 2×2×2 k-mesh) on 16 vCPUs, summing to 27 min.", "r²SCAN DFPT permittivity and Born charges with their ground state (14 atoms, 108 k-points, 8×8×8 k-mesh for the density and further k-points of its own for the field's response): 97 s on 16 vCPUs (AMD EPYC).", "phono3py and FourPhonon, phonon Boltzmann transport with three-phonon scattering and randomly sampled four-phonon processes, after a fit of force constants to given forces (14 atoms, 630 three-phonon q-points): 4.5 min on 16 vCPUs (AMD EPYC).", "Together these used 8.9 vCPU-hours."]}}